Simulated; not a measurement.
{"material": "amorphous Si₇₂Y₂₁Al₇ oxynitride with 50% N", "nominal_atomic_percent": {"Al": 2.81, "N": 29.9, "O": 29.9, "Si": 28.94, "Y": 8.44}, "how_its_cells_were_made": "The learned potential PET-MAD-S 1.6 cooled 6 melts of about 97 atoms (starting temperature 3900 to 4200 K) at 85 to 91 K/ps, with its pressure corrected to DFT's, to 45% of their starting temperature, and then to 300 K in a few ps. VASP, in r²SCAN+rVV10 without spin, then relaxed each glass's atoms and volume at 0 K. Springs kept the hot anions from pairing. So fast a quench leaves more disorder than a real glass has, and the composition may really crystallise or unmix.", "cell": "Number 6 of 6. One cell's values scatter about the glass's.", "atoms_in_the_cell": {"Al": 3, "N": 29, "O": 29, "Si": 28, "Y": 8}, "structure": {"method": "A learned potential's quench, last relaxed in r²SCAN+rVV10 by our DFT code.", "cubic_cell_side_angstrom": 10.725, "positions_angstrom": {"Al": [[0.49, 5.65, 8.66], [2.27, 8.97, 2.23], [0.96, 0.01, 9.55]], "N": [[10.4, 9.6, 6.83], [1.18, 8.8, 9.19], [9.23, 1.35, 5.99], [0.37, 2.97, 10.13], [7.8, 9.98, 4.83], [7.72, 5.21, 3.67], [5.19, 8.1, 6.42], [2.38, 8.64, 6.58], [0.31, 1.2, 8.09], [0.59, 2.09, 1.97], [6.8, 7.08, 8.32], [7.48, 9.29, 10.42], [6.84, 7.65, 4.26], [8.98, 8.03, 2.97], [7.27, 1.95, 4.17], [0.74, 2.81, 5.55], [10.63, 7.49, 0.68], [2.86, 10.65, 8.49], [5.66, 7.5, 0.02], [5.11, 5.66, 4.84], [2.8, 8.17, 0.66], [7.83, 6.34, 0.26], [3.79, 10.63, 5.43], [3.99, 8.05, 8.86], [5.9, 3.61, 3.01], [1.15, 4.28, 7.76], [0.57, 9.87, 2.01], [4.68, 5.4, 7.63], [9.09, 8.31, 8.83]], "O": [[1.05, 5.41, 5.06], [1.7, 0.64, 3.99], [5.44, 4.81, 10.69], [5.58, 6.16, 2.24], [4.62, 2.03, 9.94], [7.05, 0.88, 0.72], [9.37, 3.42, 4.22], [10.08, 5.13, 1.67], [7.7, 3.17, 9.88], [4.32, 1.72, 3.64], [5.43, 3.2, 5.74], [9.79, 5.5, 9.64], [8.39, 0.08, 8.24], [0.27, 6.95, 7.51], [9.99, 10.66, 10.27], [2.68, 3.57, 0.74], [4.89, 9.95, 0.19], [1.1, 7.77, 3.16], [3.96, 8.11, 4.3], [3.1, 4.04, 5.85], [9.65, 0.68, 3.46], [1.75, 6.17, 9.8], [2.61, 2.49, 8.57], [6.62, 9.57, 2.28], [3.48, 10.13, 2.63], [9.14, 7.0, 5.45], [2.13, 1.02, 10.64], [9.08, 3.93, 6.92], [8.2, 3.14, 1.84]], "Si": [[6.45, 10.12, 0.75], [4.3, 8.43, 10.55], [10.51, 8.35, 2.2], [8.77, 9.82, 9.54], [9.71, 0.41, 7.28], [6.01, 5.2, 3.46], [3.34, 1.23, 9.42], [5.3, 7.33, 4.88], [4.6, 4.6, 6.11], [3.8, 9.0, 5.73], [9.77, 2.97, 5.8], [8.43, 0.77, 4.59], [5.64, 2.47, 4.26], [1.42, 7.61, 10.55], [7.25, 7.66, 9.89], [3.42, 0.39, 3.87], [0.92, 2.77, 8.57], [0.43, 0.63, 2.82], [10.57, 8.42, 8.08], [6.14, 6.1, 0.73], [7.55, 9.02, 3.48], [2.71, 8.97, 8.22], [5.13, 7.08, 7.87], [8.31, 6.74, 4.06], [1.48, 2.51, 0.59], [9.56, 6.08, 0.47], [1.52, 4.19, 6.09], [7.85, 3.45, 3.38]], "Y": [[3.5, 4.48, 9.57], [6.09, 2.8, 0.72], [7.82, 8.51, 6.62], [0.45, 4.08, 3.17], [7.88, 4.75, 8.56], [0.65, 7.52, 5.35], [9.18, 2.06, 0.31], [1.74, 0.58, 6.29]]}}, "density": {"method": "The volume that VASP's r²SCAN+rVV10 gave after the learned potential's quench.", "known_error": "It was 4% from the measured density (root mean square) in 45 oxide glasses and dense films.", "g_per_cm3": 3.3}, "thermal_conductivity": {"method": "Calculated by the harmonic theory of Allen and Feldman, in r²SCAN+rVV10 without spin, by our plane-wave PAW DFT code. That relaxed the cell's atoms again at its volume, to 0.003 eV/Å, and found its force constants by perturbation theory, at 500 eV and Γ. They were interpolated to 4×4×4 wavevectors, with the long-ranged forces of the Born charges. A mode's diffusivity sums its couplings to the others by the heat flux, and we gave that sum's delta function a Gaussian's standard deviation of 1.6 meV, which is four spacings of the lower half of the modes. The modes have Bose–Einstein statistics, and the structure is frozen at every temperature. Anharmonicity, the long free paths of sound waves, any electrons' heat and a film's interfaces are left out.", "known_error": "It usually reads low, and it failed its check on films. For about 55 bulk oxide glasses at room temperature, it gave a median 0.8 of the measured value, and 0.65 to 1.1 for eight in ten. About a quarter of those were measured as diffusivities, which we multiplied by our own heat capacities. For 19 oxide and nitride films the median was 0.8 too, but that range was 0.5 to 1.6, and it predicted the changes between one laboratory's films no better than assuming none. In–Zn and In–Ga–Zn oxides read 0.45 to 0.75, and no oxide of Hf or Zr could be checked. Other temperatures are nearly unchecked, and the cold values can be much lower still, as Si₃N₄'s was at 100 K.", "at_300_k_w_per_m_k": 0.941, "along_x_y_and_z_at_300_k_w_per_m_k": [0.963, 0.999, 0.862], "by_temperature_w_per_m_k": {"100 K": 0.402, "150 K": 0.602, "200 K": 0.75, "250 K": 0.859, "300 K": 0.941, "400 K": 1.05, "500 K": 1.12, "600 K": 1.16}}, "dielectric_response": {"method": "Perturbation theory in r²SCAN+rVV10 by our DFT code, on a shifted 2×2×2 mesh, with the ions' part from the harmonic modes at Γ. One soft mode can dominate that part in a cell.", "known_error": "These weren't themselves checked against measurements. In 356 oxide cells both constants were a median 2% above those of a method in VASP, whose static constant erred by about 25% against measured oxides. That one was 1.6 to 1.8 times too high for five of nine films with much La or Zr, and only 0.4 to 0.6 of the four highest measured constants, those of Nb₂O₅, SrTa₂O₆, LaLuO₃ and a bismuth borate.", "electronic_dielectric_constant": 3.42, "static_dielectric_constant": 10.4, "mean_born_charges_e": {"Al": 2.75, "N": -2.34, "O": -2.02, "Si": 3.17, "Y": 3.71}}, "run_times": ["r²SCAN+rVV10 relaxation, perturbation theory with a field and Allen–Feldman sums in our DFT code (97 atoms): 353 s on 16 vCPUs (AMD EPYC)."]}